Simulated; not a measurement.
{"fragment": "COOH", "formula": "CHO2", "covered_by": "(Cp)*, 4 in the cell, or 2.4 a nm²", "abbreviations": {"Cp": "cyclopentadienyl, C5H5"}, "face": "Mo(321)", "about": "Part of a network of reactions for the thermal atomic layer deposition of Mo on itself. The slab was cut from the crystal at rev-vdW-DF2's lattice (a = 3.149 Å), and is 8.2 Å thick, with its lowest 45% of atoms held. It has narrow (110) terraces, between close-packed steps. In rev-vdW-DF2's tests of this slab with Cl, CO and an adatom, a finer k-mesh than the energies' moved an energy of adsorption by up to 0.02 eV (0.9%), a wider cell (where the site was the same) by 0.010 eV (0.5%), and more held layers by 0.007 eV (0.4%), where the percentages are of those energies' mean size.", "method": "Plane-wave PAW DFT in our DFT code. rev-vdW-DF2 made the structures and vibrations, from starts that learned potentials proposed, and r²SCAN+rVV10, optB88-vdW and RPBE are single points on those structures. optB88-vdW is close kin to rev-vdW-DF2, so their agreement shows little. RPBE has no dispersion, so it binds large fragments too weakly, to the slab and to each other. A star marks what is adsorbed. Energies are electronic, with no zero-point energy unless they say so. PET-MAD ran with D3 dispersion. The slab is Mo99, with its lowest 45 atoms held, in a cell of 1.67 nm² by 25 Å, with a dipole correction. Its k-mesh is 2×2 shifted for structures and 2×2 shifted for energies, which are extrapolated from a Gaussian smearing of 0.2 eV. Each energy had a search for lower electronic states. rev-vdW-DF2's also tested for a magnet, and the other methods have spin only where it found one. In a bond or a structure the slab's atoms are marked (s) and the layer's (l), and z is from the slab's highest atom under the layer alone. Atoms count as bonded within 1.22 times the sum of their covalent radii plus 0.1 Å, and hollows of different stacking aren't told apart. Wavenumbers are with the slab held still, so by the reduced mass the stretch of a bond to one of its atoms is too low, by up to about half where that atom is much the lighter. The layer is held still too, so the stretch of a heavy atom's bond to one of its light atoms can be several times too low. The layer's copies are spectators, and whatever the equation names is added to them. Every structure has that same count, which stay whole on the slab but are arranged anew, and its energy is taken against the layer alone, as its own search arranged it, which needn't be the lowest way. What is added can squeeze the spectators into the rest of a small cell, which can cost more than on a wide face at this coverage. Only a metal atom that is added, bare or in a complex, may bond to spectators, and not if one of its ligands is their like. Any other bond to one counts as another species, and so as another step. Whether such a layer would form, or last at a process's temperature, isn't tested here.", "the_layer_alone_in_rev-vdW-DF2": {"copies_by_their_bonds": {"C to 1 Mo; C to 2 Mo (×4)": 2, "C to 1 Mo (×4); C to 2 Mo": 2}}, "known_errors": ["Against 9 binding energies of H, O and small molecules on Ru, Rh and Ir, derived from measurements, the mean absolute error was 0.33 eV (29% of the mean size) in rev-vdW-DF2, 0.49 (43%) in r²SCAN+rVV10, 0.33 (29%) in optB88-vdW and 0.29 (25%) in RPBE. In rev-vdW-DF2, all of them were too strong. RPBE's error is mostly that of NH₃ and two alkanes, which it binds too weakly or not at all. In rev-vdW-DF2, 7 differences between them of over 0.2 eV (0.61 on average) were 25% off, and 100% had the right sign. So rev-vdW-DF2 missed our pass mark (0.2 eV and 25%, with differences under 50% off and 85% right in sign). Trends between faces are barely tested. No measured case had a halogen, a precursor or a large ligand, or was on Mo or a compound.", "That check is of clean faces. Among spectators only two values were checked, water's binding among O on Ru and CO's barrier to burning among O on Rh (with 0.44 of a layer, against the measured 0.5), and the mean absolute error was 0.18 eV (20% of the mean size) in rev-vdW-DF2, 0.33 (37%) in r²SCAN+rVV10, 0.18 (21%) in optB88-vdW and 0.27 (30%) in RPBE. These are too few for a pass.", "A lower arrangement may exist. A fragment that is no step's reactant has seldom had such a start.", "Of 161 random states and tops on covered faces, a search twice as long from another seed found one lower by over 0.1 eV for 29 (18%), by 1.12 eV at most, and only a higher one for 25. It found one for 1 of the 2 that had none.", "In 14 random cases with no spin in the narrower cells, VASP's r²SCAN+rVV10 gave the saddles' heights over their two ends within 0.008 eV of this program's on average (1.0% of their mean size), and 0.04 eV at worst."], "search": "The learned potential PET-MAD relaxed 65 starts, and then 32 changes to the lowest. Some were set aside, as it broke up (5 starts); it bonded to a spectator (2 starts); a spectator broke up (1 start). Another learned potential relaxed the lowest again. DFT relaxed 4 of the proposed structures.", "reaction": "2 H2O(g) + CH4(g) → COOH* + 3.5 H2(g)", "its_energy_eV": {"covered": {"rev-vdW-DF2": 0.7, "r²SCAN+rVV10": 0.74, "optB88-vdW": 0.62, "RPBE": 1.84, "range": "1.22 eV, 125% of their mean size (0.12 eV without RPBE)", "signs": "agree"}, "clean": {"rev-vdW-DF2": 0.37, "r²SCAN+rVV10": 0.41, "optB88-vdW": 0.31, "RPBE": 1.22}}, "rise_from_the_clean_face_eV": {"rev-vdW-DF2": 0.33, "r²SCAN+rVV10": 0.33, "optB88-vdW": 0.3, "RPBE": 0.62, "range": "0.32 eV, 81% of their mean size (0.03 eV without RPBE)", "signs": "agree"}, "in_rev-vdW-DF2": {"bonded": "O to 2 Mo; C to 2 Mo", "bonded_on_the_clean_face": "O to 2 Mo; C to 2 Mo", "bonds_to_the_slab_Å": {"O1–Mo(s)": [2.2, 2.21], "C2–Mo(s)": [2.1, 2.43]}, "own_bonds_Å": {"O1–C2": 1.34, "C2–O3": 1.37, "O3–H4": 0.98}, "bader_charge_e": -0.92, "bader_charges_e": {"O1": -1.14, "C2": 0.75, "O3": -1.08, "H4": 0.55}, "work_function_eV": {"the_layer_alone": 3.46, "with_it": 3.6}, "wavenumbers_cm-1": "119 146 232 303 357 501 580 650 1011 1105 1275 3520", "to_the_nearest_spectators_Å": ["H4–H(l) 2.14", "O3–H(l) 2.31", "C2–H(l) 2.44"], "structure_Å": "O1 0.00 0.00 1.41; C2 0.25 -1.25 1.01; O3 0.30 -2.10 2.08; H4 0.49 -2.98 1.67; Mo(s) -1.47 -0.04 -0.22; Mo(s) 1.10 1.18 -0.10; Mo(s) 0.63 -1.70 -1.00; H(l) 1.50 -4.81 2.11; H(l) -1.98 -2.21 2.44; H(l) 2.43 -0.66 1.92"}, "notes": ["Some of the clean face's values are from a cell of another width."], "run_times": ["a search for a fragment's layers with the learned potential PET-MAD (189 atoms): 6,942 s on 16 vCPUs (AMD EPYC).", "anneals by molecular dynamics, and relaxations with a learned potential, and not DFT (139 atoms): 116 s on one shared H100.", "relaxations with a learned potential, and not DFT, 2 runs (139 to 143 atoms): 2 to 3 s each on one shared H100.", "rev-vdW-DF2 relaxation of a slab in our DFT code, 8 runs (139 to 143 atoms): 289 to 945 s each on 16 vCPUs (AMD EPYC, Intel Xeon).", "rev-vdW-DF2 single point on a slab in our DFT code, with a search for lower electronic states, 4 runs (139 to 143 atoms): 64 to 1,537 s each on 16 vCPUs (AMD EPYC, Intel Xeon).", "a search for a fragment's poses with the learned potential PET-MAD (103 atoms): 592 s on 16 vCPUs (AMD EPYC).", "a search for a fragment's poses among spectators with the learned potential PET-MAD (143 atoms): 803 s on 16 vCPUs (Intel Xeon).", "r²SCAN+rVV10 single point on a slab in our DFT code, with a search for lower electronic states, 2 runs (139 to 143 atoms): 346 to 464 s each on 16 vCPUs (AMD EPYC, Intel Xeon).", "optB88-vdW single point on a slab in our DFT code, with a search for lower electronic states, 2 runs (139 to 143 atoms): 95 to 110 s each on 16 vCPUs (Intel Xeon).", "RPBE single point on a slab in our DFT code, with a search for lower electronic states, 2 runs (139 to 143 atoms): 53 to 71 s each on 16 vCPUs (AMD EPYC).", "rev-vdW-DF2 force constants of an adsorbate by finite differences in our DFT code (143 atoms): 778 s on 16 vCPUs (AMD EPYC)."]}